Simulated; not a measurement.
{"title": "On ZnF₂(110), one Zn atom takes 1 N₂H₄", "sort": "ligand addition", "process": "A model of a step in thermal atomic layer etching. Materials and reagents are varied systematically, so this pair needn't be a known or workable etch.", "surface": "ZnF₂(110). The reacting atom is one of the top Zn atoms, chosen for its low coordination. It starts with 5 F as neighbours, of which no F is terminal.", "notation": "Each energy is that of its equation's right side less the left, so it's negative where energy is released. What isn't in square brackets is a gas.", "series": [{"series": "On fluorides and fluorinated surfaces, a metal atom takes 1 N₂H₄", "what_changes": "the surface", "here": "ZnF₂(110)"}, {"series": "On ZnF₂(110), one Zn atom takes 1 of a neutral base", "what_changes": "the ligand", "here": "N₂H₄"}, {"series": "On ZnF₂(110), one Zn atom takes one N₂H₄ after another", "what_changes": "their number", "here": 1}], "method": {"slab": "The slab was cut from the crystal, at r²SCAN+rVV10's lattice, as a stoichiometric and nonpolar one whose ending the learned potential PET-MAD chose. Both its sides were relaxed in r²SCAN+rVV10 before its lowest atoms were held. For this record DFT relaxed all but the 40 held atoms of the slab's 144 (Zn₄₈F₉₆), in a periodic cell of 13.24 by 14.13 Å at 62° (1.65 nm²) that is 30 Å high.", "dft": "Plane-wave PAW DFT in our DFT code, with a cutoff of 570 eV (around which the plane waves fade out), the Γ point alone, Gaussian smearing of 0.02 eV and a dipole correction. Each gas is one molecule in a box, at the same cutoff. Structures were converged on r²SCAN+rVV10's own forces, to 0.03 eV/Å unless a doubt says otherwise, by our optimiser, in which a learned potential only chooses the next point. Each energy is then a single point with a search for lower electronic states, magnetic ones included. The values in HSE06-D3(BJ), rev-vdW-DF2, RPBE and ωB97M-V are such single points on r²SCAN+rVV10's structures, and not those methods' own minima or saddles. RPBE has no dispersion term, so can put a state that dispersion binds, as it does a large adsorbed molecule, far too high.", "search": "Each changed surface was searched with the potential PET-MAD-S 1.6, learned from r²SCAN without spin, with D3(BJ) added, in 192 to 624 relaxations from random starts, short hot dynamics, ligands placed anew and hops of anions. Only forms in which every ligand is whole and bonded to the reacting atom, and no other metal atom has moved by over 1.6 Å, were counted. Those counts include a deeper search, from new starts and with more moves of anions, for the surface without its Zn atom and 2 F. The vacancy was also searched without the limit on moves. Molecules' shapes and spins were searched with the learned potential OrbMol-v2. DFT relaxed the lowest one or few of each, and its own lowest is given. A lower form may exist.", "crystal": "The bulk crystal is ZnF₂ in the space group P4_2/mnm, relaxed in r²SCAN+rVV10, with a 5×5×7 mesh of k-points."}, "known_errors": ["This sort of step hasn't been checked against measurements on surfaces.", "A search with twice the effort and another seed led DFT to a form of one of the changed surfaces over 0.1 eV lower in 11 of 46 repeated cases (by up to 1.33 eV). Those repeats were made without any deeper search. On halides, slabs with 1.5 to 2.1 times the atoms changed 12 cases' energies by 0.076 eV on average (2.1% of their mean size), and by at most 0.22. VASP, on the same structures and where it found the same total moments, changed 26 cases' energies by 0.035 eV on average (1.3% of their mean size), and by at most 0.18. A finer k-mesh changed 24 cases' energies by 0.007 eV on average (0.2% of their mean size), and by at most 0.08.", "With two or more ligands on the atom, one search alone can miss a far lower form. ", "Molecules and crystals passed our check of the changes between like cases, against measured or tabulated enthalpies, which include the vibrations that these energies lack. r²SCAN+rVV10's mean errors, with their shares of the enthalpies' mean size, were 0.17 eV (5%) for 19 sublimations of halides, 0.10 eV (9%) for 13 gaseous dimers and adducts, 0.31 eV (33%) for 9 gas reactions that each exchange two to four F for Cl (half of it from InF₃ alone) and 0.33 eV (35%) for 4 reactions that form gaseous acetylacetonates. In the first two groups its values mostly lie above the enthalpies. On r²SCAN+rVV10's structures the four shares were 4, 8, 50 and 52% in HSE06-D3(BJ); 11, 10, 39 and 46% in rev-vdW-DF2; 43, 42, 41 and 53% in RPBE; 4, 5, 35 and 24% in ωB97M-V.", "Energies are electronic ones, extrapolated to no smearing, with no zero-point, thermal or entropy terms and no spin–orbit coupling. They hold for this slab and coverage, and the slab's size wasn't varied for this case.", "These are differences between minima. No barrier was calculated, nor any decomposition of the ligands, and each gas is the one written molecule, though some would condense or form larger ones."], "values": [{"quantity": "energy to take up the last ligand", "definition": "[the starting surface] + N₂H₄ → [the surface with 1 N₂H₄ on its Zn atom]", "eV": {"r²SCAN+rVV10": -2.36, "HSE06-D3(BJ)": -2.11, "rev-vdW-DF2": -2.1, "RPBE": -1.21, "ωB97M-V": -2.25}, "agreement": "The 4 methods with dispersion agree on the sign, and span 0.26 eV, or 11% of r²SCAN+rVV10's value. RPBE, without dispersion, has the same sign as r²SCAN+rVV10."}, {"quantity": "energy for the atom to leave with its ligands", "definition": "[the surface with 1 N₂H₄ on its Zn atom] → [the surface without its Zn atom and 2 F] + ZnF₂(N₂H₄)", "eV": {"r²SCAN+rVV10": 5.28, "HSE06-D3(BJ)": 4.67, "rev-vdW-DF2": 4.25, "RPBE": 2.34, "ωB97M-V": 5.06}, "agreement": "The 4 methods with dispersion agree on the sign, and span 1.03 eV, or 20% of r²SCAN+rVV10's value. RPBE, without dispersion, has the same sign as r²SCAN+rVV10."}, {"quantity": "energy for the atom to leave as its plain halide", "definition": "[the starting surface] → [the surface without its Zn atom and 2 F] + ZnF₂", "eV": {"r²SCAN+rVV10": 4.03, "HSE06-D3(BJ)": 3.59, "rev-vdW-DF2": 3.09, "RPBE": 1.83, "ωB97M-V": 3.85}, "agreement": "The 4 methods with dispersion agree on the sign, and span 0.94 eV, or 23% of r²SCAN+rVV10's value. RPBE, without dispersion, has the same sign as r²SCAN+rVV10."}, {"quantity": "energy of the whole removal from this site", "definition": "[the starting surface] + N₂H₄ → [the surface without its Zn atom and 2 F] + ZnF₂(N₂H₄)", "eV": {"r²SCAN+rVV10": 2.92, "HSE06-D3(BJ)": 2.56, "rev-vdW-DF2": 2.16, "RPBE": 1.13, "ωB97M-V": 2.81}, "agreement": "The 4 methods with dispersion agree on the sign, and span 0.76 eV, or 26% of r²SCAN+rVV10's value. RPBE, without dispersion, has the same sign as r²SCAN+rVV10."}, {"quantity": "energy of the vacancy's healing", "definition": "[the surface without its Zn atom and 2 F] → [the surface without its Zn atom and 2 F, with its other metal atoms free to change sites]", "eV": {"HSE06-D3(BJ)": -0.65, "rev-vdW-DF2": -0.64, "RPBE": -0.57, "ωB97M-V": -0.68}}, {"quantity": "energy of the whole removal from the bulk crystal", "definition": "[one Zn atom's share of the bulk crystal] + N₂H₄ → ZnF₂(N₂H₄)", "eV": {"r²SCAN+rVV10": 1.74, "HSE06-D3(BJ)": 1.55, "rev-vdW-DF2": 1.23, "RPBE": 0.58, "ωB97M-V": 1.69}, "agreement": "The 4 methods with dispersion agree on the sign, and span 0.51 eV, or 29% of r²SCAN+rVV10's value. RPBE, without dispersion, has the same sign as r²SCAN+rVV10."}], "notes": ["The energies of leaving and removal are to the vacancy at the atom's own site. Adding the energy of healing gives them once its neighbours have moved."], "states": {"about": "All of these are r²SCAN+rVV10's, unless a key names another method. An atom's number is its place in the cell, and a bonded neighbour is any atom within about 1.3 times the sum of the covalent radii. A slab's gap and edges are those of the whole thin slab at its k-points, surface states and underside included, so they aren't the material's own. Where a molecule has no bound empty level, its LUMO is a state of its box. The dipole is the whole cell's, and is positive where its positive end is on top. Numbers differ from state to state. Positions are those of the reacting atom, its ligands and their bonded neighbours, or of the atoms around a vacancy, with the vacuum along +z.", "each": [{"state": "the starting surface", "formula": "Zn₄₈F₉₆", "bonded_neighbours_Å": {"Zn43": "F87 1.96, F100 2.00, F120 2.00, F97 2.00, F123 2.00"}, "bonds_that_tie_it_to_the_surface_Å": {"Zn43": [1.96, 2.0, 2.0, 2.0, 2.0]}, "bader_charges_e": {"Zn43": 1.52}, "gap_eV": {"r²SCAN+rVV10": 3.79, "HSE06-D3(BJ)": 5.55}, "band_edges_from_the_vacuum_eV": {"r²SCAN+rVV10": {"highest_filled": -8.34, "lowest_empty": -4.55}, "HSE06-D3(BJ)": {"highest_filled": -9.63, "lowest_empty": -4.08}}, "dipole_e_Å": -0.05, "positions_Å": "Zn43 9.98 6.24 13.81; F87 9.83 6.24 11.85; F97 11.22 4.68 13.87; F100 11.22 7.80 13.88; F120 8.77 4.68 14.12; F123 8.77 7.80 14.12"}, {"state": "the surface with 1 N₂H₄ on its Zn atom", "formula": "Zn₄₈N₂H₄F₉₆", "other_starts_relaxed_by_dft_lie_higher_by_eV": [0.63, 0.66], "bonded_neighbours_Å": {"Zn43": "F87 2.01, F100 2.03, F97 2.04, F120 2.07, F123 2.09, N145 2.11"}, "bonds_that_tie_it_to_the_surface_Å": {"Zn43": [2.01, 2.03, 2.04, 2.07, 2.09]}, "ligands'_bonds_to_metal_atoms_Å": ["N₂H₄: N145–Zn43 2.11, N146–Zn44 2.11"], "rise_from_its_starting_place_Å": 0.06, "bader_charges_e": {"Zn43": 1.48, "N145": -0.74, "sum over the ligands": 0.24}, "gap_eV": {"r²SCAN+rVV10": 3.81, "HSE06-D3(BJ)": 5.57}, "band_edges_from_the_vacuum_eV": {"r²SCAN+rVV10": {"highest_filled": -7.41, "lowest_empty": -3.59}, "HSE06-D3(BJ)": {"highest_filled": -8.7, "lowest_empty": -3.12}}, "dipole_e_Å": 0.84, "positions_Å": "Zn43 10.01 6.27 13.87; Zn44 9.93 9.34 13.87; F87 9.85 6.16 11.87; F97 11.22 4.63 13.86; F100 11.28 7.79 13.45; F120 8.75 4.63 14.08; F123 8.64 7.81 13.55; N145 9.81 7.11 15.80; N146 10.23 8.50 15.79; H147 10.22 6.63 16.59; H148 8.79 7.09 15.90; H149 11.25 8.53 15.84; H150 9.85 8.98 16.60"}, {"state": "N₂H₄", "formula": "N₂H₄", "other_starts_relaxed_by_dft_lie_higher_by_eV": [0.12]}, {"state": "the surface without its Zn atom and 2 F", "formula": "Zn₄₇F₉₄", "other_starts_relaxed_by_dft_lie_higher_by_eV": [0.1, 0.11], "bonded_neighbours_Å": {"F86": "Zn15 1.92, Zn17 1.93", "F96": "Zn42 1.90, Zn22 1.92", "F99": "Zn24 1.90, Zn43 1.91", "F119": "Zn42 1.91, Zn36 1.92", "Zn43": "F128 1.88, F99 1.91, F90 1.99, F124 2.08, F102 2.10", "Zn36": "F131 1.91, F119 1.92, F121 1.96, F118 2.06, F120 2.14", "Zn38": "F128 1.93, F132 1.93, F131 1.95, F123 2.15, F122 2.17, F121 2.22", "Zn22": "F127 1.92, F96 1.92, F97 1.97, F94 2.00, F95 2.18"}, "gap_eV": {"r²SCAN+rVV10": 3.79, "HSE06-D3(BJ)": 5.56}, "dipole_e_Å": 0.13, "positions_Å": "Zn22 13.20 4.50 13.74; Zn36 6.74 4.86 13.82; Zn38 6.72 7.88 14.09; Zn43 10.00 9.27 13.84; F86 9.79 6.23 11.87; F96 11.29 4.52 13.95; F99 11.41 7.98 13.91; F119 8.34 4.06 14.52"}, {"state": "ZnF₂(N₂H₄)", "formula": "ZnN₂H₄F₂", "bonded_neighbours_Å": {"Zn1": "F3 1.76, F2 1.78, N4 2.12"}, "bader_charges_e": {"Zn1": 1.35, "F2": -0.74, "F3": -0.73, "N4": -0.75}, "homo_lumo_gap_eV": {"r²SCAN+rVV10": 5.86, "HSE06-D3(BJ)": 6.72}, "positions_Å": "Zn1 7.81 6.74 8.17; F2 8.42 6.21 6.59; F3 7.16 6.50 9.79; N4 7.91 8.81 7.74; N5 8.97 9.00 6.79; H6 8.12 9.35 8.57; H7 7.01 9.14 7.39; H8 9.00 8.15 6.24; H9 8.77 9.78 6.19"}, {"state": "ZnF₂", "formula": "ZnF₂", "bonded_neighbours_Å": {"Zn1": "F3 1.71, F2 1.71"}, "bader_charges_e": {"Zn1": 1.36, "F3": -0.68}}, {"state": "the surface without its Zn atom and 2 F, with its other metal atoms free to change sites", "formula": "Zn₄₇F₉₄", "other_starts_relaxed_by_dft_lie_higher_by_eV": [0.11], "bonded_neighbours_Å": {"Zn38": "F122 1.93, F86 1.97, F96 2.01, F120 2.03, F131 2.03", "F86": "Zn38 1.97, Zn15 2.03, Zn17 2.03", "F96": "Zn42 1.98, Zn38 2.01, Zn22 2.12", "F120": "Zn24 2.03, Zn43 2.03, Zn38 2.03", "Zn43": "F122 1.93, F90 1.97, F101 2.01, F120 2.03, F123 2.03", "Zn42": "F82 1.96, F96 1.98, F115 2.00, F93 2.01, F131 2.02", "Zn24": "F128 1.94, F127 1.94, F120 2.03, F98 2.03, F99 2.14, F97 2.14", "Zn36": "F119 1.88, F130 1.91, F117 2.01, F118 2.07, F131 2.07"}, "gap_eV": {"r²SCAN+rVV10": 3.79, "HSE06-D3(BJ)": 5.55}, "dipole_e_Å": 0.3}]}, "run_times": ["r²SCAN+rVV10 relaxation in our DFT code, with the learned potential PET-MAD choosing the steps, 9 runs (141 to 150 atoms): 34 to 152 s each on 16 vCPUs (AMD EPYC, Intel Xeon).", "r²SCAN+rVV10 single point in our DFT code, with a search for lower electronic states, 9 runs (141 to 150 atoms): 64 to 233 s each on 16 vCPUs (AMD EPYC, Intel Xeon).", "search for low forms with the learned potential PET-MAD and D3(BJ), 4 runs (141 to 150 atoms): 2,322 to 4,785 s each on 16 vCPUs (AMD EPYC, Intel Xeon).", "search for low forms with the learned potential PET-MAD and D3(BJ), 2 runs (141 to 144 atoms): 1,988 to 2,667 s each on 32 vCPUs (AMD EPYC, Intel Xeon).", "rev-vdW-DF2 single point in our DFT code, with a search for lower electronic states, 4 runs (141 to 150 atoms): 45 to 149 s each on 16 vCPUs (AMD EPYC, Intel Xeon).", "RPBE single point in our DFT code, with a search for lower electronic states, 4 runs (141 to 150 atoms): 33 to 78 s each on 16 vCPUs (AMD EPYC, Intel Xeon).", "HSE06-D3(BJ) single point in our DFT code, with a search for lower electronic states, 2 runs (141 to 144 atoms): 16 to 18 s each on one H200.", "ωB97M-V single point in our DFT code, with a search for lower electronic states, 2 runs (141 to 144 atoms): 42 to 44 s each on one H200.", "HSE06-D3(BJ) single point in our DFT code, with a search for lower electronic states, 2 runs (141 to 150 atoms): 18 to 22 s each on one H100.", "ωB97M-V single point in our DFT code, with a search for lower electronic states, 2 runs (141 to 150 atoms): 42 to 49 s each on one H100.", "search for a molecule's low forms with the learned potential OrbMol-v2, 3 runs (3 to 9 atoms): 10 to 29 s each on 8 vCPUs (AMD EPYC, Intel Xeon).", "r²SCAN+rVV10 relaxation of a molecule in our DFT code, with the learned potential OrbMol-v2 choosing the steps, 4 runs (3 to 9 atoms): 16 to 35 s each on 16 vCPUs (AMD EPYC).", "r²SCAN+rVV10 single point of a molecule in our DFT code, with a search for lower electronic states, 4 runs (3 to 9 atoms): 27 to 119 s each on 8 vCPUs (AMD EPYC, Intel Xeon).", "rev-vdW-DF2 single point of a molecule in our DFT code, with a search for lower electronic states, 3 runs (3 to 9 atoms): 16 to 94 s each on 8 vCPUs (AMD EPYC, Intel Xeon).", "RPBE single point of a molecule in our DFT code, with a search for lower electronic states, 3 runs (3 to 9 atoms): 10 to 47 s each on 8 vCPUs (AMD EPYC, Intel Xeon).", "HSE06-D3(BJ) single point of a molecule in our DFT code, with a search for lower electronic states, 2 runs (3 to 6 atoms): 21 to 22 s each on 8 vCPUs (AMD EPYC).", "ωB97M-V single point of a molecule in our DFT code, with a search for lower electronic states, 2 runs (3 to 6 atoms): 60 to 74 s each on 8 vCPUs (AMD EPYC).", "HSE06-D3(BJ) single point of a molecule in our DFT code, with a search for lower electronic states (9 atoms): 35 s on 16 vCPUs (AMD EPYC).", "ωB97M-V single point of a molecule in our DFT code, with a search for lower electronic states (9 atoms): 156 s on 16 vCPUs (Intel Xeon).", "r²SCAN+rVV10 single point of the bulk crystal in our DFT code, with a search for lower electronic states (6 atoms): 3 s on 16 vCPUs (AMD EPYC).", "rev-vdW-DF2 single point of the bulk crystal in our DFT code, with a search for lower electronic states (6 atoms): 4 s on 16 vCPUs (AMD EPYC).", "RPBE single point of the bulk crystal in our DFT code, with a search for lower electronic states (6 atoms): 3 s on 16 vCPUs (AMD EPYC).", "HSE06-D3(BJ) single point of the bulk crystal in our DFT code, with a search for lower electronic states (6 atoms): 47 s on 16 vCPUs (AMD EPYC).", "ωB97M-V single point of the bulk crystal in our DFT code, with a search for lower electronic states (6 atoms): 15 s on one H200."]}